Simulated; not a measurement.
{"formula": "In2HfF6", "space_group": "P-3m1", "property": "one free layer's structure and bands, and the energy to peel it off the crystal", "method": {"name": "r²SCAN+rVV10, with HSE06 for the gap that is marked so", "program": "dft", "known_error": "In our tests its exfoliation energies lay within the wide scatter of measurements for three crystals and 35% under the one measurement for a fourth, the gaps of 11 monolayers were on average a fifth narrower than tunnelling spectra give on a substrate (which itself narrows them), and the ionisation energies of three dichalcogenides were within 0.15 eV of the usual values on a substrate, so that with the narrow gaps their affinities came out 0.4 to 0.6 eV too large, while wide-gap BN's ionisation energy was 1.5 eV too small. Those tests were all without HSE06."}, "notes": ["The layer's other figures leave out spin–orbit coupling.", "The layer was relaxed with about 14 Å of vacuum between its images, keeping its symmetry, and wasn't tested for distortions or unstable vibrations. Its cell is converged to about 0.3% by its stress, with any steps made between relaxations in fixed cells.", "The space group and the ground state are the bulk crystal's, as are the sizes of the errors in the later notes, though their warnings about the method hold for the layer too."], "caution": "Some of these results are doubtful; see the notes after them.", "structure": {"free_layer": {"layer_group_in_its_standard_setting": "p-3m1", "cell": {"a": 5.752, "b": 5.752, "gamma": 120.0}, "columns": ["element", "x", "y", "height_Å"], "atoms": [["In", 0.3333, 0.6667, -2.72], ["In", 0.6667, 0.3333, 2.72], ["Hf", 0.0, 0.0, 0.0], ["F", 0.163, 0.326, -1.168], ["F", 0.163, 0.837, -1.168], ["F", 0.674, 0.837, -1.168], ["F", 0.326, 0.163, 1.168], ["F", 0.837, 0.163, 1.168], ["F", 0.837, 0.674, 1.168]], "relaxed_in": "r²SCAN+rVV10"}, "bulk_crystal": {"cell": {"a": 5.722, "c": 6.369}, "sites": [["In", "2d", "1/3", "2/3", 0.4284], ["Hf", "1a", 0, 0, 0], ["F", "6i", 0.1637, 0.8363, 0.1833]], "relaxed_in": "r²SCAN+rVV10", "starting_structure": "a calculated one, made by putting other elements into a structure from the Materials Project or the Crystallography Open Database and relaxing it with the learned potential PET-OMat"}}, "values": {"exfoliation_energy_meV_per_Å2": 17.9, "exfoliation_energy_meV_per_atom": 56, "layer_band_gap_eV": 4.36, "layer_gap_is_direct": true, "layer_valence_top_at": "M", "layer_conduction_bottom_at": "M", "layer_band_gap_hse06_eV": 4.8, "layer_band_gap_with_spin_orbit_eV": 4.34, "layer_ionisation_energy_eV": 6.25, "layer_electron_affinity_eV": 1.88, "layer_magnetic_order": "none", "layer_thickness_between_outermost_nuclei_Å": 5.44, "layer_strain_when_freed_percent": 0.5, "layer_spacing_in_the_crystal_Å": 6.37, "shortest_contact_between_layers_Å": 3.43}, "ground_state": {"method": "r²SCAN+rVV10", "program": "dft", "energy_above_hull_meV_per_atom": 66, "magnetic_order": "none"}, "notes_on_the_results": {"notes": ["Where the edges lie is less sure than the gap, since other valleys may come close.", "In HSE06, by the DFT code, at the same positions and without spin–orbit coupling, the layer's gap is 4.80 eV, direct or nearly so. The crystal's gap in HSE06 is 1.40 eV.", "In the DFT code's r²SCAN+rVV10, the layer's gap is 4.34 eV with spin–orbit coupling and 4.36 eV without.", "The shortest contact between the crystal's layers is In–In, which may be partly a chemical bond, unlike those in the van der Waals crystals of our tests.", "The remaining notes are on the crystal's structure and ground state.", "At its size, the gap in r²SCAN+rVV10 is typically 20 to 40% too narrow, by our tests, and can be under half the real one."]}, "run_times": {"this_property": ["r²SCAN+rVV10 single point, 9 runs (9 atoms): from 6 s (16 k-points, cell with vacuum) to 11 s (80 k-points) on 4 vCPUs (AMD EPYC), summing to 79 s.", "r²SCAN+rVV10 relaxation in a fixed cell, 3 runs (9 atoms, 16 k-points, cell with vacuum, 4 steps): 13 to 15 s each on 4 vCPUs (AMD EPYC), summing to 42 s.", "r²SCAN+rVV10 single point with band energies, 2 runs (9 atoms, 16 k-points, bands at 33 k-points, cell with vacuum): 7 to 10 s each on 16 vCPUs (AMD EPYC).", "r²SCAN+rVV10 single point with band energies, 2 runs (9 atoms, 16 k-points, bands at 14 k-points, cell with vacuum): 12 to 13 s each on 4 vCPUs (AMD EPYC).", "HSE06 single point with band energies, 2 runs (9 atoms): 17 s (5×5×5 k-mesh, bands at 1 k-point) and 23 s (16 k-points, bands at 2 k-points, cell with vacuum) on 16 vCPUs (AMD EPYC).", "r²SCAN+rVV10+SOC single point with band energies (9 atoms, 16 k-points, bands at 7 k-points, cell with vacuum): 10 s on 16 vCPUs (AMD EPYC).", "Together these used 28 vCPU-minutes."]}}